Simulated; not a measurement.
{"formula": "MgAl2Si2", "space_group": "P-3m1", "property": "Seebeck coefficient against doping and temperature", "of": {"carriers": "electrons"}, "method": {"name": "Boltzmann equation at a constant relaxation time, on HSE06's bands with spin–orbit coupling, as our own script fitted them to its levels and r²SCAN's", "program": "The DFT code and BoltzTraP2 26.3.1", "known_error": "In our tests on five undoped semimetals at 300 K, it had the wrong sign in two, and missed the measured coefficients by 8 to 79 μV/K, while it gave another, Fe₂VAl, a false gap of about 1 eV. In later tests with the DFT code on ScAs and WSi₂, whose bands overlap by over 1 eV, it had the right signs, and missed their small coefficients by up to 7 μV/K. Our only test on a doped crystal whose bands overlap by over 0.1 eV in r²SCAN was Cu₃SbSe₄, which is really a semiconductor, and there it missed measured coefficients by up to 370 μV/K."}, "notes": ["BoltzTraP2 interpolated the bands from 762 k-points that symmetry leaves distinct, and misses further points near the edges by about 8 meV.", "Each mass is that of one parabolic band with as many electrons and the same conductivity or Seebeck coefficient. Those are of the electrons alone, and count the undoped crystal's own among them.", "The values without an axis are for grains of all orientations side by side.", "While one sign of carrier conducts, the coefficient depends on how the relaxation time changes with energy, and not on its length. The second set of values has scattering in proportion to the density of states, which in doped crystals missed measurements by more, nearly always falling short, and sometimes had the wrong sign. Among undoped semimetals it had the measured sign in CoSi, NbP, NbAs, TaAs and ScAs, but on r²SCAN's bands not in Fe₂VAl.", "Doping only moves the Fermi level in the static crystal's bands, which is crude at 10²¹ per cm³. Phonon drag and polarons are left out, and whether the crystal can be so doped or so heated isn't calculated."], "caution": "Some of these results are doubtful; see the notes after them.", "structure": {"cell": {"a": 4.065, "c": 6.668}, "sites": [["Mg", "1a", 0, 0, 0], ["Al", "2d", "1/3", "2/3", 0.3661], ["Si", "2d", "1/3", "2/3", 0.7543]], "relaxed_in": "r²SCAN", "starting_structure": "a calculated one from the Materials Project"}, "values": {"net_doping_per_cm3": [1e+18, 1e+19, 1e+20, 1e+21], "seebeck_coefficient_microvolt_per_K": {"300 K": [-18, -18, -22, -34], "600 K": [-30, -30, -37, -61], "900 K": [-41, -41, -49, -80]}, "seebeck_coefficient_with_scattering_by_density_of_states_microvolt_per_K": {"300 K": [-20, -20, -25, -16], "600 K": [-27, -28, -34, -35], "900 K": [-32, -32, -37, -48]}, "seebeck_coefficient_by_axis_microvolt_per_K": {"a": {"300 K": [-35, -36, -39, -36], "600 K": [-56, -56, -63, -68], "900 K": [-70, -70, -78, -91]}, "c": {"300 K": [4, 4, 3, -26], "600 K": [9, 9, 5, -38], "900 K": [8, 8, 3, -45]}}, "conductivity_over_relaxation_time_1e18_per_ohm_m_s": {"300 K": [52, 52, 55, 110], "600 K": [58, 58, 61, 110], "900 K": [67, 68, 70, 120]}, "conductivity_over_relaxation_time_by_axis_1e18_per_ohm_m_s": {"a": {"300 K": [44, 44, 48, 130], "600 K": [52, 52, 56, 130], "900 K": [63, 64, 67, 140]}, "c": {"300 K": [68, 68, 68, 77], "600 K": [71, 70, 70, 83], "900 K": [76, 75, 75, 88]}}, "undoped_seebeck_coefficient_microvolt_per_K": {"300 K": -18, "600 K": -29, "900 K": -40}, "undoped_seebeck_coefficient_with_scattering_by_density_of_states_microvolt_per_K": {"300 K": -20, "600 K": -27, "900 K": -32}, "undoped_seebeck_coefficient_by_axis_microvolt_per_K": {"a": {"300 K": -35, "600 K": -56, "900 K": -69}, "c": {"300 K": 4, "600 K": 9, "900 K": 8}}, "undoped_conductivity_over_relaxation_time_1e18_per_ohm_m_s": {"300 K": 52, "600 K": 58, "900 K": 67}, "undoped_conductivity_over_relaxation_time_by_axis_1e18_per_ohm_m_s": {"a": {"300 K": 44, "600 K": 52, "900 K": 63}, "c": {"300 K": 68, "600 K": 71, "900 K": 76}}, "undoped_carriers_of_each_sign_per_cm3": {"300 K": 2.8e+20, "600 K": 3.2e+20, "900 K": 3.8e+20}, "fermi_level_above_the_conduction_band_bottom_eV": {"300 K": [0.29, 0.29, 0.31, 0.49], "600 K": [0.29, 0.29, 0.31, 0.48], "900 K": [0.29, 0.29, 0.31, 0.48]}, "conductivity_mass_in_electron_masses": {"300 K": [0.25, 0.25, 0.25, 0.26], "600 K": [0.25, 0.25, 0.25, 0.26], "900 K": [0.25, 0.25, 0.25, 0.26]}, "seebeck_mass_in_electron_masses": {"300 K": [0.91, 0.92, 0.94, 1.2], "600 K": [0.93, 0.94, 0.96, 1.2], "900 K": [1.0, 1.0, 1.0, 1.2]}, "highest_power_factor_over_relaxation_time_1e10_W_per_m_K2_s": {"300 K": 12, "600 K": 42, "900 K": 77}, "doping_at_that_power_factor_per_cm3": {"300 K": 1e+21, "600 K": 1e+21, "900 K": 1e+21}, "seebeck_coefficient_at_that_power_factor_microvolt_per_K": {"300 K": -34, "600 K": -61, "900 K": -80}, "overlap_of_these_bands_eV": 0.45}, "ground_state": {"method": "r²SCAN", "program": "dft", "energy_above_hull_meV_per_atom": 38, "magnetic_order": "none"}, "notes_on_the_results": {"notes": ["The bands are r²SCAN's, corrected by a fit to HSE06's own levels at 60 k-points. Near the edges the fit misses a point that is left out of it by about 6 meV, on average.", "The bands have an overlap of 0.45 eV, against an overlap of 0.46 eV in r²SCAN with spin–orbit coupling. A narrow gap or an overlap can change much with the method, and these results with it.", "Within 0.3 eV of their bottom, the conduction bands have minima at K (2 valleys) and at M (3 valleys, 0.20 eV higher). Valleys with a barrier of under 15 meV between them count as one.", "If the real crystal has a gap, even HSE06 may leave it too narrow or closed, since the structure was relaxed without one, which can move the bonds that set it.", "The undoped crystal's own electrons and holes change the coefficient by 10 μV/K or more up to 10²⁰ per cm³ at 300 K, up to 10²⁰ at 600 K and up to 10²¹ at 900 K, and the second set's often at heavier doping and lower temperature too. Those values hang on the overlap, and on giving electrons and holes the same relaxation time.", "The undoped values hang on the overlap, and the coefficient above all on the assumption that electrons and holes have the same relaxation time.", "The highest power factor is sought among the dopings of 10¹⁷ to 10²¹ per cm³ that give the coefficient the carriers' own sign, and leave the Fermi level within 0.5 eV of the overlap. At 300, 600 and 900 K it is still rising at one of those limits. At 300, 600 and 900 K its coefficient is under 100 μV/K in size, so the carriers' own conduction of heat would leave a poor thermoelectric."]}, "run_times": {"this_property": ["r²SCAN+SOC single point with band energies, 8 runs (5 atoms, 600 k-points): from 7 s (bands at 54 k-points) to 14 s (bands at 257 k-points) on 16 vCPUs (AMD EPYC), summing to 78 s.", "Gaussian-process model of a hybrid's correction to the bands, 3 runs: 2 s each on 4 vCPUs (AMD EPYC), summing to 6 s.", "HSE06+SOC single point with band energies, 2 runs (5 atoms, 75 k-points, light settings): 2.3 min (bands at 20 k-points) and 2.8 min (bands at 28 k-points) on 16 vCPUs (AMD EPYC).", "BoltzTraP2, band interpolation and Boltzmann transport (5 atoms, 8 bands, 762 irreducible k-points): 46 s on 4 vCPUs (AMD EPYC).", "BoltzTraP2, band interpolation and search for valleys (5 atoms, 8 bands, 762 irreducible k-points): 42 s on 4 vCPUs (AMD EPYC).", "Together these used 1.8 vCPU-hours."]}}